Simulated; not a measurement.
{"formula": "Ba3Pd2Ga2", "space_group": "Immm", "property": "Bader charges", "method": {"name": "r²SCAN, with Bader's analysis of the density", "program": "our DFT code", "known_error": "In our tests on over 100 crystals, our DFT code's and VASP's mean charges of an element differed by 0.01 e in the median, and by about 0.3 e at most, in perchlorates, where our DFT code's match a calculation with all the electrons."}, "notes": ["Sites are numbered by element in the order of the structure's list, and are given only where an element's atoms differ by 0.05 e or more.", "A Bader charge is not an oxidation state: in a salt it's usually smaller, and in an alloy it also counts how the atoms share the space.", "Our own script averages the atoms' charges, and gives any maximum of the density on a bond between two like atoms of a non-metal or metalloid to those atoms.", "Electrons between the atoms, as in an electride, count as an atom's unless the density has a maximum there."], "values": {"mean_charges_e": {"Ba": 1.14, "Pd": -1.26, "Ga": -0.44}, "charges_of_unlike_sites_e": {"Ba1": 1.24, "Ba2": 1.09}, "mean_basin_volumes_Å3": {"Ba": 30.5, "Pd": 33.9, "Ga": 25.4}}, "structure": {"cell": {"a": 4.607, "b": 4.994, "c": 18.27}, "sites": [["Ba", "2a", 0, 0, 0], ["Ba", "4j", 0.5, 0, 0.189], ["Pd", "4j", 0.5, 0, 0.3676], ["Ga", "4i", 0, 0, 0.4311]], "relaxed_in": "r²SCAN", "starting_structure": "a calculated one from the Alexandria database"}, "ground_state": {"method": "r²SCAN", "program": "our DFT code", "energy_above_hull_meV_per_atom": 48, "magnetic_order": "none"}, "repeats": [{"of": "Bader's analysis", "report": ["The program critic2 divided VASP's r²SCAN density of our DFT code's structure among the atoms by Bader's method.", "Bader charges, in e, as each element's mean: Ba +1.13, Pd −1.26 and Ga −0.44.", "Where an element's atoms differ, their charges by site are: Ba1 +1.23 and Ba2 +1.08."]}], "run_times": {"this_property": ["Our DFT code, r²SCAN single point with Bader charges (7 atoms, 480 k-points): 30 s on 4 vCPUs (AMD EPYC)."]}}